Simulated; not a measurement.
{"formula": "Zr2Pd2Ga3", "space_group": "C2/m", "property": "orbital make-up of the electronic states", "method": {"name": "r²SCAN, with Löwdin's projections of the states", "program": "our DFT code", "known_error": "In our tests on 61 crystals, our DFT code and VASP agreed within 0.05 eV on a centre and 1 point on a share nine times in ten, but another choice of orbitals often changes a share by 10 to 60% of itself, and typically moves a centre by 0.1 eV, or by 0.3 for an early metal's d and 0.7 for a metal's p."}, "notes": ["Our DFT code projects the states on free atoms' orbitals, made orthogonal by Löwdin's method, and our own script averages over energy, so counts and shares are approximate.", "A shell's centre is the mean energy of the middle 80% of its filled states, over all its element's atoms, and its marks are the means around their 10% and 90% points. Its count includes its share of the bonds, so a formally empty shell has one too.", "Energies are from the Fermi level, and states are counted down to −12 eV, or −17 for Zr 4d, Ga 4s and Ga 4p. A shell may have gaps between its marks, so its centre is a mean and needn't be a level. Weight in a distant band can pull a mark far out, and the centre too.", "Densities of states are of both spins, and are converged to about 5%, except beside narrow peaks and in dips. Those at the Fermi level are averaged over about 0.1 eV, so beside a steep edge they take in its tail.", "The rest of the states lies in shells that aren't named, such as most elements' outer s, or in no orbital, as between the atoms. Most metals' empty p shells aren't projected on, so their neighbours' counts and shares take in part of that weight."], "values": {"filled_shells": {"Zr 4d": {"electrons_per_atom": 2.9, "centre_eV": -2.12, "lower_mark_eV": -5.7, "upper_mark_eV": -0.4}, "Pd 4d": {"electrons_per_atom": 9.2, "centre_eV": -3.99, "lower_mark_eV": -5.2, "upper_mark_eV": -2.4}, "Ga 4s": {"electrons_per_atom": 1.0, "centre_eV": -7.24, "lower_mark_eV": -9.6, "upper_mark_eV": -2.3}, "Ga 4p": {"electrons_per_atom": 2.4, "centre_eV": -3.35, "lower_mark_eV": -7.4, "upper_mark_eV": -0.7}}, "states_at_the_fermi_level_per_eV_per_atom": 0.37, "mean_states_per_eV_per_atom_in_ranges_from_the_fermi_level": {"−1.5 to 0 eV": 0.58, "−0.3 to 0 eV": 0.41, "0 to 0.3 eV": 0.37, "0 to 1.5 eV": 0.48}, "shares_at_the_fermi_level_percent": {"Zr 4d": 52, "Ga 4p": 26, "Pd 4d": 15, "Ga 4s": 2, "the rest": 5}, "states_at_the_fermi_level_per_eV_per_atom_of_its_element": {"Zr 4d": 0.67, "Pd 4d": 0.19, "Ga 4s": 0.015, "Ga 4p": 0.22}}, "structure": {"cell": {"a": 9.857, "b": 4.158, "c": 6.429, "beta": 114.46}, "sites": [["Zr", "4i", 0.3521, 0, 0.2221], ["Pd", "4i", 0.3543, 0, 0.7792], ["Ga", "2a", 0, 0, 0], ["Ga", "4i", 0.1064, 0, 0.4391]], "relaxed_in": "r²SCAN", "starting_structure": "a calculated one from the Alexandria database"}, "ground_state": {"method": "r²SCAN", "program": "our DFT code", "energy_above_hull_meV_per_atom": 59, "magnetic_order": "none"}, "notes_on_the_results": {"notes": ["Within 1.5 eV of the Fermi level the density of states, per eV and atom and averaged over about 0.1 eV, is highest (0.80) at −0.95 eV. It stays above half of that from −2.18 to −0.12 eV, which reaches beyond those 1.5 eV. Within 1.5 eV of the Fermi level it is lowest (0.35) at +1.35 eV."]}, "run_times": {"this_property": ["Our DFT code, r²SCAN single point with density of states (7 atoms, 600 k-points, 3,179-point k-mesh for the density of states): 45 s on 16 vCPUs (Intel Xeon)."]}}